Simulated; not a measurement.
{"formula": "RhZnIn", "space_group": "P-62m", "property": "orbital make-up of the electronic states", "method": {"name": "r²SCAN, with Löwdin's projections of the states", "program": "our DFT code", "known_error": "In our tests on 61 crystals, our DFT code and VASP agreed within 0.05 eV on a centre and 1 point on a share nine times in ten, but another choice of orbitals often changes a share by 10 to 60% of itself, and typically moves a centre by 0.1 eV, or by 0.3 for an early metal's d and 0.7 for a metal's p."}, "notes": ["Our DFT code projects the states on free atoms' orbitals, made orthogonal by Löwdin's method, and our own script averages over energy, so counts and shares are approximate.", "A shell's centre is the mean energy of the middle 80% of its filled states, over all its element's atoms, and its marks are the means around their 10% and 90% points. Its count includes its share of the bonds, so a formally empty shell has one too.", "In our tests against measurement (in arXiv:1505.05245 and arXiv:2007.11150), r²SCAN put the d states of Zn and Cd 1.6 to 3.2 eV too high.", "Energies are from the Fermi level, and states are counted down to −12 eV, or −17 for Zn 3d, In 5s and In 5p. A shell may have gaps between its marks, so its centre is a mean and needn't be a level. Weight in a distant band can pull a mark far out, and the centre too.", "Densities of states are of both spins, and are converged to about 5%, except beside narrow peaks and in dips. Those at the Fermi level are averaged over about 0.1 eV, so beside a steep edge they take in its tail.", "The rest of the states lies in shells that aren't named, such as most elements' outer s, or in no orbital, as between the atoms. Most metals' empty p shells aren't projected on, so their neighbours' counts and shares take in part of that weight.", "These states are calculated without spin–orbit coupling, which would split In 5p."], "caution": "The crystal's structure or ground state is in some doubt; see the notes after the results.", "values": {"filled_shells": {"Rh 4d": {"electrons_per_atom": 8.7, "centre_eV": -2.33, "lower_mark_eV": -4.4, "upper_mark_eV": -1.1}, "Zn 3d": {"electrons_per_atom": 10.0, "centre_eV": -7.37, "lower_mark_eV": -7.7, "upper_mark_eV": -6.9}, "In 5s": {"electrons_per_atom": 1.2, "centre_eV": -6.11, "lower_mark_eV": -8.6, "upper_mark_eV": -2.5}, "In 5p": {"electrons_per_atom": 2.2, "centre_eV": -3.73, "lower_mark_eV": -7.5, "upper_mark_eV": -0.7}}, "states_at_the_fermi_level_per_eV_per_atom": 0.41, "mean_states_per_eV_per_atom_in_ranges_from_the_fermi_level": {"−1.5 to 0 eV": 0.52, "−0.3 to 0 eV": 0.42, "0 to 0.3 eV": 0.38, "0 to 1.5 eV": 0.3}, "shares_at_the_fermi_level_percent": {"Rh 4d": 40, "In 5p": 31, "In 5s": 8, "Zn 3d": 1, "the rest": 20}, "states_at_the_fermi_level_per_eV_per_atom_of_its_element": {"Rh 4d": 0.49, "Zn 3d": 0.013, "In 5s": 0.099, "In 5p": 0.37}}, "structure": {"cell": {"a": 6.691, "c": 3.875}, "sites": [["Rh", "1a", 0, 0, 0], ["Rh", "2d", "1/3", "2/3", 0.5], ["Zn", "3g", 0.2465, 0, 0.5], ["In", "3f", 0.5867, 0, 0]], "relaxed_in": "r²SCAN", "starting_structure": "a calculated one from the Alexandria database"}, "ground_state": {"method": "r²SCAN", "program": "our DFT code", "energy_above_hull_meV_per_atom": 113, "magnetic_order": "none"}, "notes_on_the_results": {"notes": ["Within 1.5 eV of the Fermi level the density of states, per eV and atom and averaged over about 0.1 eV, is highest (1.12) at the lower end of that range. Within 1.5 eV of the Fermi level it is lowest (0.20) at +1.15 eV.", "The remaining notes are on the crystal's structure and ground state.", "Started from a learned potential's guess instead, DFT relaxes the crystal into another form, with space group P-62m and 16.27 Å³ per atom, which is 10 meV per atom lower, and which the energy above the hull doesn't count."]}, "run_times": {"this_property": ["Our DFT code, r²SCAN single point with density of states (9 atoms, 324 k-points, 2,448-point k-mesh for the density of states): 29 s on 16 vCPUs (Intel Xeon)."]}}